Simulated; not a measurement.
{"formula": "TiNiAs", "space_group": "P-62m", "property": "relaxed structure and formation energy", "method": {"name": "r²SCAN", "program": "dft", "known_error": "On compounds other than oxides and halides in our tests, it missed measured formation enthalpies by 0.06 eV per atom and volumes by 1.6% on average. Its competing phases and elements may have used any of our builds. Put on one zero, their energies agreed within 0.13 meV per atom in nine of ten, but about one magnetic run in fifty ended in another state."}, "notes": ["A learned potential took the relaxation's first steps, and DFT finished it. No distortion of lower symmetry was looked for, except any that an order of spins or orbitals brings, so the crystal may be unstable against one.", "The hull is built from a list of measured and predicted phases of these elements, in the same method. Most of those were relaxed by a learned potential and then loosely by DFT, which in a few left the potential's cell as it was.", "In our tests the cohesive energies of 22 transition metals missed by 0.4 eV per atom on average, and a compound carries its elements' errors in proportion.", "A label such as As1 counts that element's sites, in the structure's order.", "The formation energy is relative to ω-Ti (lower in r²SCAN than its usual form), ferromagnetic fcc Ni and black As (not its usual form).", "r²SCAN can give a metal moments that are too large, or that the real one lacks, and can choose the wrong order."], "caution": "Some of these results are doubtful; see the notes after them.", "structure": {"cell": {"a": 6.173, "c": 3.737}, "sites": [["Ti", "3f", 0.417, 0, 0], ["Ni", "3g", 0.7494, 0, 0.5], ["As", "1a", 0, 0, 0], ["As", "2d", "1/3", "2/3", 0.5]], "relaxed_in": "r²SCAN", "before_relaxation": {"source": "a calculated one from the Open Quantum Materials Database", "space_group": "P-62m", "cell": {"a": 6.22, "c": 3.725}, "sites": [["Ti", "3f", 0.414, 0, 0], ["Ni", "3g", 0.7484, 0, 0.5], ["As", "1a", 0, 0, 0], ["As", "2d", "1/3", "2/3", 0.5]]}}, "values": {"formation_energy_eV_per_atom": -0.804, "energy_above_hull_meV_per_atom": 22, "cohesive_energy_eV_per_atom": 4.87, "band_gap_eV": 0.0, "states_at_fermi_level_per_eV_per_atom": 0.17, "unenhanced_sommerfeld_coefficient_mJ_per_K2_per_mol_of_atoms": 0.4, "density_g_per_cm3": 7.33, "volume_Å3_per_atom": 13.7, "magnetic_order": "antiferromagnetic", "kind_of_order_is_decided_in_this_method": true, "net_moment_μB_per_formula_unit": 0.0, "dimensions_of_bonding": 3, "is_polar": false, "nearest_neighbours_Å": {"Ni–As": 2.36, "Ti–As": 2.57}, "neighbours": {"Ti": "5 As (1 at 2.57 and 4 at 2.63 Å), 6 Ni (2 at 2.78 and 4 at 2.92 Å) and 4 Ti at 3.21 Å", "Ni": "4 As (2 at 2.36 and 2 at 2.43 Å), 2 Ni at 2.68 Å and 6 Ti (2 at 2.78 and 4 at 2.92 Å) [NiAs₄ tetrahedron, angles 98 to 115°]", "As1": "6 Ni at 2.43 Å and 3 Ti at 2.57 Å [AsNi₆Ti₃ tricapped trigonal prism]", "As2": "3 Ni at 2.36 Å and 6 Ti at 2.63 Å [AsNi₃Ti₆ tricapped trigonal prism]"}, "lowest_mixture_of_other_formulas": [{"formula": "Ti3Ni4As4", "space_group": "Pm", "share_of_atoms": 0.524, "formation_energy_eV_per_atom": -0.76, "structure_is_from": "OQMD"}, {"formula": "TiAs", "space_group": "P6_3/mmc", "share_of_atoms": 0.286, "formation_energy_eV_per_atom": -1.06, "structure_is_from": "the Materials Project"}, {"formula": "TiNi3", "space_group": "P6_3/mmc", "share_of_atoms": 0.191, "formation_energy_eV_per_atom": -0.465, "structure_is_from": "the Materials Project"}], "energy_above_that_mixture_meV_per_atom": -14}, "notes_on_the_results": {"notes": ["The states at the Fermi level are averaged over about 0.1 eV. Its bands overlap so little that this average may be what gives it most of them, so they and the Sommerfeld coefficient are only rough.", "Through its 5 As, Ti shares edges with 6 Ti and 6 Ni, and corners with 10 Ti (Ti–As–Ti 120 to 139°) and 6 Ni. Through its 4 As, Ni shares edges with 6 Ti and 2 Ni, and corners with 6 Ti and 10 Ni (Ni–As–Ni 101 to 143°).", "The crystal lies 22 meV per atom above another structure of this formula, one from the Materials Project in space group Pnma. That structure has a formation energy of −0.826 eV per atom and 13.6 Å³ per atom, and is listed with 12 atoms in its primitive cell. On its own mesh of k-points, that structure's gap is zero in r²SCAN. The Materials Project or the COD lists a sample in that space group.", "The relaxed crystal is itself among the listed phases, one built by analogy with a form of TiFeAs.", "It has no gap, as the valence and conduction bands overlap, by at least 0.16 eV.", "Its bands, in r²SCAN, touch or overlap only slightly, and that functional can close a real gap."]}, "run_times": {"relaxation_and_ground_state": ["The learned potential PET-OMat, first guess at the structure, which DFT may not use (9 atoms): 7 s on 4 vCPUs (AMD EPYC).", "r²SCAN single point, 7 runs: from 13 s (9 atoms, 360 k-points, light settings) to 57 s (9 atoms, 896 k-points, spin-polarised) on 4 vCPUs (AMD EPYC), summing to 3.3 min.", "r²SCAN single point, 4 runs (18 atoms, spin-polarised): from 24 s to 43 s (both of those: 180 k-points, light settings) on 16 vCPUs (AMD EPYC), summing to 1.9 min.", "r²SCAN relaxation, 2 runs (spin-polarised): 15 s (9 atoms, 360 k-points, 4 steps) and 16 s (18 atoms, 180 k-points, 5 steps) on 16 vCPUs (AMD EPYC).", "r²SCAN single point with band energies, 3 runs (18 atoms, 448 k-points, spin-polarised): from 26 s (bands at 9 k-points) to 1.9 min (bands at 285 k-points) on 16 vCPUs (AMD EPYC), summing to 3.3 min.", "Together these used 1.8 vCPU-hours."]}}